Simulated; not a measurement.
{"formula": "BaNi(PO4)2", "space_group": "P-3", "property": "lattice thermal conductivity", "of": {"temperature_K": 600}, "method": {"name": "the phonons' Boltzmann equation with three-phonon, four-phonon and isotope scattering, and wave-like tunnelling between branches, on forces from r²SCAN+U", "program": "The DFT code, phono3py 4.13 and FourPhonon 1.3, with our own scripts for the force constants", "known_error": "In our test of r²SCAN near 300 K on 7 crystals with such strongly damped phonons, it was typically a factor of 1.4 from the measured value, and mostly too low."}, "notes": ["The crystal is taken as perfectly ordered, and any mixing of its elements on one kind of site, as in a solid solution, would usually lower the conductivity, and greatly if their masses differ widely.", "The conductivity is a mean over directions, for the perfect lattice as it is at 0 K, whether or not that survives to this temperature.", "The force constants were fitted to the forces in 118 randomly displaced supercells, with Born charges found by perturbation theory with r²SCAN+U.", "The strongest bonds set the cubic forces' share, which says little of a loosely held atom.", "The carriers' medians are weighted by the heat that each mode carries, and that of the free path needn't be the product of the other two. These medians follow whichever modes still carry the heat, so more scattering can raise them.", "The carriers' speed along a direction is only its part that way, and the figures that name no direction are of the mean.", "Branches are counted from the lowest at each wavevector.", "The phonons' mesh has 847 wavevectors, and a listed mode's share of the heat is that of all its equivalent wavevectors together. The modes nearest Γ also stand for the longer waves that the mesh misses, so their shares, and those of the lowest frequencies, depend on the mesh. The four-phonon rates are sampled at random, so the lifetime and share of a mode that is scattered mostly that way can be far off.", "Tunnelling between branches is in the conductivity, and is left out of the shares of the heat and of the medians.", "An element's sites are numbered in the order in which the structure lists them.", "Wavevectors q are in the reciprocal axes of the conventional cell.", "The remaining notes are on the crystal's structure and ground state.", "In a compound of low-spin Fe, Co or Ni without moments, the gap in r²SCAN+U can be too wide as well as too narrow."], "caution": "Some of these results are doubtful; see the notes after them.", "structure": {"cell": {"a": 4.729, "c": 7.613}, "sites": [["Ba", "1a", 0, 0, 0], ["Ni", "1b", 0, 0, 0.5], ["P", "2d", "1/3", "2/3", 0.2959], ["O", "2d", "1/3", "2/3", 0.0956], ["O", "6g", 0.0427, 0.3326, 0.3522]], "relaxed_in": "r²SCAN+U (U = 2.4 eV on Ni)", "starting_structure": "a calculated one from the Alexandria database"}, "values": {"conductivity_W_per_m_K": 2.6, "conductivity_by_axis_W_per_m_K": {"a": 3.2, "b": 3.2, "c": 1.4}, "isotopically_pure_conductivity_W_per_m_K": 2.6, "conductivity_in_100_nm_grains_W_per_m_K": 2.2, "conductivity_by_axis_within_one_100_nm_grain_W_per_m_K": {"a": 2.8, "b": 2.8, "c": 1.1}, "frequency_below_which_heat_is_carried_in_100_nm_grains_cm-1": {"50%": 98, "90%": 427}, "percent_of_heat_by_the_lowest_three_branches_in_100_nm_grains": 50, "lattice_thermal_diffusivity_mm2_per_s": 0.89, "isochoric_heat_capacity_MJ_per_m3_K": 2.93, "heat_carriers": {"median_free_path_nm": 5.7, "median_speed_km_per_s": 3.0, "median_lifetime_ps": 2.4, "percent_of_heat_capacity_that_carries_half_the_heat": 1.3}, "heat_carriers_along_the_best_direction": {"median_speed_km_per_s": 2.3, "median_lifetime_ps": 1.6, "percent_of_heat_capacity_that_carries_half_the_heat": 1.1}, "heat_carriers_along_the_worst_direction": {"median_speed_km_per_s": 2.3, "median_lifetime_ps": 4.6, "percent_of_heat_capacity_that_carries_half_the_heat": 0.18}, "frequency_below_which_heat_is_carried_cm-1": {"50%": 73, "90%": 407}, "percent_of_heat_by_frequency_cm-1": {"0 to 100": 59, "100 to 200": 18, "200 to 300": 7, "300 to 400": 6, "400 to 500": 5, "500 to 600": 2, "over 600": 3}, "percent_of_heat_by_branch": {"1": 17, "2": 20, "3": 21, "4": 3, "5": 6, "6": 6, "7 to 36": 26}, "modes_that_carry_the_most_heat": [{"branch": 3, "at": "q = (1/11, 0, 0)", "equivalent_wavevectors": 6, "frequency_cm-1": 43, "speed_km_per_s": 5.4, "lifetime_ps": 14, "percent_of_heat": 7.4}, {"branch": 2, "at": "q = (1/11, 0, 0)", "equivalent_wavevectors": 6, "frequency_cm-1": 28, "speed_km_per_s": 3.5, "lifetime_ps": 30, "percent_of_heat": 6.7}, {"branch": 1, "at": "q = (1/11, 0, 0)", "equivalent_wavevectors": 6, "frequency_cm-1": 27, "speed_km_per_s": 3.6, "lifetime_ps": 15, "percent_of_heat": 3.5}, {"branch": 3, "at": "q = (0, 1/11, 1/7)", "equivalent_wavevectors": 6, "frequency_cm-1": 55, "speed_km_per_s": 5.3, "lifetime_ps": 6.0, "percent_of_heat": 2.4}, {"branch": 2, "at": "q = (0, 1/11, 1/7)", "equivalent_wavevectors": 6, "frequency_cm-1": 36, "speed_km_per_s": 3.5, "lifetime_ps": 12, "percent_of_heat": 2.2}, {"branch": 3, "at": "q = (0, 0, 1/7)", "equivalent_wavevectors": 2, "frequency_cm-1": 29, "speed_km_per_s": 4.5, "lifetime_ps": 19, "percent_of_heat": 2.1}, {"branch": 2, "at": "q = (1/11, 0, 1/7)", "equivalent_wavevectors": 6, "frequency_cm-1": 35, "speed_km_per_s": 3.5, "lifetime_ps": 11, "percent_of_heat": 2.0}, {"branch": 3, "at": "q = (1/11, 0, 1/7)", "equivalent_wavevectors": 6, "frequency_cm-1": 56, "speed_km_per_s": 5.3, "lifetime_ps": 4.7, "percent_of_heat": 1.9}], "heat_capacity_weighted_anharmonic_linewidth_percent_of_frequency": 4.1, "cubic_forces_at_classical_thermal_displacements_percent_of_harmonic": 20, "four_phonon_percent_of_heat_carrying_phonons_scattering": 16, "tunnelling_percent_of_conductivity": 19}, "ground_state": {"method": "r²SCAN+U", "program": "dft", "energy_above_hull_meV_per_atom": 119, "magnetic_order": "none", "kind_of_order_is_decided_in_this_method": false}, "notes_on_the_results": {"notes": ["The conductivity would be 18% higher without four-phonon scattering, and unchanged in the relaxation-time approximation.", "Our own correction for the longest sound waves, which phono3py's mesh samples poorly, gives 11% of the conductivity.", "The grains' walls are taken to scatter every phonon. The conductivity in grains includes 0.49 W/(m K) of tunnelling, which was calculated again with the walls' scattering added to the modes' widths. The values by axis within one grain include tunnelling.", "Tunnelling isn't calculated again for the mean values without four-phonon scattering and with one isotope of each element, but is held at 0.49 W/(m K).", "By the fitted force constants, the lowest optical mode at Γ is 97 cm⁻¹, moving the atoms mostly perpendicular to c, with 60% of its kinetic energy on Ba, 21% on O (21% on O2) and 11% on Ni; and the lowest mode of the waves that double the cell, at A, is 71 cm⁻¹, moving the atoms mostly perpendicular to c, with 90% of its kinetic energy on Ba. A mode can be low because its atoms are heavy, so these shares needn't show which atom is held most loosely.", "At 600 K its phonons are strongly damped. Heat then also shifts their frequencies, which is left out, and can change the value by a third or more.", "A separate calculation of its harmonic spectrum, by frozen waves, found no imaginary mode at its own wavevectors.", "The remaining notes are on the crystal's structure and ground state.", "A rougher run with a net moment of 2 μB held in the primitive cell lay 105 meV per atom lower, so a state with moments probably lies lower."]}, "run_times": {"this_property": ["Drawing of randomly displaced supercells: 1 s on 4 vCPUs (Intel Xeon).", "r²SCAN+U single point, 78 runs: from 6 s (60 atoms, 2×2×2 k-mesh) to 31 s (60 atoms, 16 k-points) on 16 vCPUs, summing to 14 min.", "r²SCAN+U single point, 44 runs: from 16 s (36 atoms, 2×2×2 k-mesh) to 50 s (36 atoms, 16 k-points) on 4 vCPUs (Intel Xeon), summing to 22 min.", "r²SCAN+U DFPT permittivity and Born charges with their ground state (12 atoms, 150 k-points, further k-points of its own for the field's response): 25 s on 16 vCPUs (AMD EPYC).", "phono3py and FourPhonon, phonon Boltzmann transport with three-phonon scattering and randomly sampled four-phonon processes, after a fit of force constants to given forces (12 atoms, 847 three-phonon q-points): 6.5 min on 16 vCPUs (AMD EPYC).", "Together these used 7.0 vCPU-hours."]}}